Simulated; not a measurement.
{"formula": "LaRh5SbP2", "space_group": "P4/mmm", "property": "optical response and colour of a metal", "method": {"name": "r²SCAN", "program": "dft", "known_error": "In our tests on 21 metals, its reflectance near 633 nm missed the measured one by 4 percentage points in the median, but by 19 to 28 in copper, TiN and AuAl₂, and in an earlier test by 38 in VN."}, "notes": ["The spectrum is that of independent particles, without local fields or spin–orbit coupling. The free electrons' damping isn't calculated, but taken as 0.1 eV. The transitions between bands are smeared by 0.1 eV, and their lifetimes, which would smooth peaks and dips, are left out.", "A reflectance is a flat surface's at normal incidence, and the colour is that of its mirror reflection in daylight. They and ε are means over polarisations. The film is free-standing and has that mean ε, and the sunlight is AM1.5G. The sphere is far smaller than the wavelength, and a value for a range is a mean over photon energy.", "r²SCAN misplaces the f levels of La, so the transitions from or to them are unreliable.", "The lowest plasmon is taken as the first energy at which ε₁ rises through zero with an ε₂ under 2, or under 5 if that zero is sharp. The strongest peak of energy loss can lie far higher. Over 8 eV ε₁ often grazes zero, so the plasmon can be many eV wide, and another zero could have counted. Its energy hasn't been tested against measurement."], "values": {"unscreened_plasma_energy_of_free_electrons_eV": 3.98, "least_unscreened_plasma_energy_over_polarisations_eV": 3.17, "polarisation_of_plasmon_and_onset": "along c", "lowest_plasmon_eV": 12.5, "interband_onset_eV": null, "reflectance_percent": {"450 nm": 48, "550 nm": 48, "633 nm": 49, "650 nm": 48}, "permittivity_at_633_nm": {"ε1": 4.2, "ε2": 18}, "interband_ε2": {"0.5 eV": 26, "0.75 eV": 48, "1 eV": 36, "1.25 eV": 25, "1.5 eV": 15, "2 eV": 18, "3 eV": 13, "5 eV": 7.3}, "colour_CIELAB": {"L*": 75, "a*": 0, "b*": 1, "C*": 1}, "sunlight_absorbed_by_an_opaque_piece_percent": 44, "daylight_through_a_10_nm_film_percent": 26, "width_of_hyperbolic_range_eV": 0.0, "absorption_of_a_small_sphere_in_water_um2_per_um3": {"400 to 700 nm": 16, "700 to 1350 nm": 6.4}, "mean_interband_ε2_from_800_to_2500_nm": 32}, "structure": {"cell": {"a": 4.035, "c": 10.143}, "sites": [["La", "1a", 0, 0, 0], ["Rh", "1c", 0.5, 0.5, 0], ["Rh", "4i", 0, 0.5, 0.3292], ["Sb", "1b", 0, 0, 0.5], ["P", "2h", 0.5, 0.5, 0.224]], "relaxed_in": "r²SCAN", "starting_structure": "a calculated one from the Alexandria database"}, "ground_state": {"method": "r²SCAN", "program": "dft", "energy_above_hull_meV_per_atom": 78, "magnetic_order": "none"}, "notes_on_the_results": {"notes": ["The free electrons' plasma energy is 3.98 eV (3.2 across c and 5.2 along c). The plasmon is given for light polarised along c, where the crystal conducts best. That polarisation's ε₁ first rises through zero at 2.87 eV, but with an ε₂ of 9.5 that is too damped to count as a plasmon. The lowest zero that is sharp, or has little loss, is the plasmon at 12.50 eV.", "Up to 8 eV, the mean ε₂ of the transitions between bands has a local peak of 47 at 0.8 eV. For light polarised along c, the ε₂ of the transitions between bands is already over 1 at 0.3 eV, the lowest energy that is looked at, so no onset is given. A clear window, in which it stays under 1 just above the plasmon, is looked for only where the plasmon lies under 5 eV.", "At 633 nm, by axis, ε is 6.5 + 19i across c and −0.55 + 15i along c.", "The absorption of a small sphere of it in water has no strong, clear peak between 0.5 and 5 eV, but rises to 61 μm² per μm³ by 5 eV. The sphere's plasmon needs ε₁ near −3.5 and a small ε₂.", "From 4.74 eV to 6.11 eV, ε₁ is negative for one polarisation and positive for another, and that is the widest of several such stretches. But to count as hyperbolic it has to be larger in size than ε₂ in both, and no such range is 0.05 eV wide. Within that stretch it comes nearest at 5.76 eV, where ε is −1.2 + 6.3i across c and 1.6 + 7.4i along c."]}, "run_times": {"this_property": ["r²SCAN single point with independent-particle optics (9 atoms, 384 k-points, 192-point k-mesh for the optics, 148 bands, k·p interpolation between the k-points): 64 s on 4 vCPUs (AMD EPYC)."]}}